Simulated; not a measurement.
{"formula": "Ni2FeGeO6", "space_group": "P1", "property": "surface energy and band edges", "of": {"face": "(1 0 0)", "terminations": ["O, with Ni at 0.41 Å, O at 0.68 Å and Fe at 1.27 Å beneath it as cut", "O, with Ge at 0.44 Å, O at 0.84 Å and Ni at 1.27 Å beneath it as cut"]}, "method": {"name": "r²SCAN+U (U = 2.4 eV on Ni and 2.5 eV on Fe) on a slab", "program": "dft"}, "notes": ["The cut breaks 12.9 Ni–O (1.91 to 2.12 Å), 8.6 Ge–O (1.88 to 1.95 Å) and 4.3 Fe–O (2.16 Å) bonds per nm², for the two new faces together.", "The slab's two sides differ, so its energy and stress are their means, and any pair of numbers is in the order of the terminations.", "The slab is bare and stoichiometric. A learned potential (PET-OMat) chose its cut and starting positions, from which r²SCAN+U relaxed it, with its middle held.", "The remaining notes are on the crystal's structure and ground state.", "In our tests on oxides, the gap in r²SCAN with a U missed measured ones by 0.5 eV on average, and was about as often too wide as too narrow.", "r²SCAN+U can choose the wrong magnetic order, or give one to a crystal that really has none."], "caution": "Some of these results are doubtful; see the notes after them.", "structure": {"cell": {"a": 4.903, "b": 4.94, "c": 5.297, "alpha": 62.76, "beta": 89.77, "gamma": 61.31}, "sites": [["Ni", "1a", 0, 0, 0], ["Ni", "1a", 0.4908, 0.0209, 0.4693], ["Fe", "1a", 0.2074, 0.5914, 0.6063], ["Ge", "1a", 0.6923, 0.6103, 0.0765], ["O", "1a", 0.0664, 0.1421, 0.2629], ["O", "1a", 0.2937, 0.1032, 0.7978], ["O", "1a", 0.4214, 0.5109, 0.2845], ["O", "1a", 0.5954, 0.512, 0.7916], ["O", "1a", 0.798, 0.797, 0.2692], ["O", "1a", 0.9008, 0.8094, 0.7978]], "relaxed_in": "r²SCAN+U (U = 2.4 eV on Ni and 2.5 eV on Fe)", "starting_structure": "a calculated one from the Alexandria database", "slab": {"atoms": 100, "thickness_A": 20.7, "surface_cell": {"a": 5.3, "b": 8.82, "gamma": 85.0}}}, "values": {"mean_surface_energy_J_per_m2": null, "ionisation_energy_eV": null, "electron_affinity_eV": null}, "ground_state": {"method": "r²SCAN+U", "program": "dft", "energy_above_hull_meV_per_atom": 69, "magnetic_order": "antiferromagnetic"}, "notes_on_the_results": {"notes": ["The slab, or the cell that it's set against, may not have kept the crystal's state of spins and orbitals, since the slab has under a quarter of that cell's gap. So its figures are unreliable, and none is given as a value.", "In the slab's middle, the orbitals that have a U started from the crystal's own filling. Near its faces they went on from a thinner slab's, which had started from that too. The free atoms were slightly shaken. Some or all of the outer Ni ions ended in another filling than the crystal's. The outer ions' other fillings weren't searched, and one may lie lower."], "on_the_method": {"known_error": "None applies, since it gives no value."}}, "run_times": {"this_property": ["The learned potential PET-OMat, first guess at the structure, which DFT may not use (20 atoms): 13 s on 4 vCPUs (AMD EPYC).", "The learned potential PET-OMat, screening and relaxations of candidate slabs, 6 runs: from 46 s (at most 96 atoms, 1 face) to 3.4 min (at most 196 atoms, 5 faces) on 16 vCPUs, summing to 12 min.", "r²SCAN+U single point, 32 runs (spin-polarised): from 29 s (20 atoms, 180 k-points) to 45 min (100 atoms, 77 k-points, cell with vacuum) on 16 vCPUs, summing to 6.9 h.", "r²SCAN+U single point (100 atoms, 77 k-points, spin-polarised, cell with vacuum): 27 min on 32 vCPUs (Intel Xeon).", "r²SCAN+U relaxation in a fixed cell, 12 runs (spin-polarised): from 2.2 min (20 atoms, 162 k-points, 6 steps) to 42 min (100 atoms, 35 k-points, cell with vacuum, 11 steps) on 16 vCPUs, summing to 2.3 h.", "r²SCAN+U single point with band energies, 4 runs (spin-polarised): from 15 s (20 atoms, 96 k-points, bands at 1 k-point) to 30 min (100 atoms, 77 k-points, bands at 29 k-points, cell with vacuum) on 16 vCPUs, summing to 57 min.", "HSE06 single point with band energies (20 atoms, 40 k-points, bands at 3 k-points, spin-polarised): 57 s on 16 vCPUs (AMD EPYC).", "HSE06 single point, unfinished, 2 runs (60 atoms, 12 k-points, spin-polarised, cell with vacuum): 15 to 20 h each on 16 vCPUs (Intel Xeon).", "HSE06 single point, unfinished (60 atoms, 15 k-points, spin-polarised, cell with vacuum): 15 h on 32 vCPUs (Intel Xeon).", "Together these used 1221 vCPU-hours.", "These runs were for 7 cuts of its faces together."]}}